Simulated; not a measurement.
{"formula": "LuCo3P2", "space_group": "Pmmn", "property": "magnetic ground state among collinear orders", "method": {"name": "r²SCAN", "program": "dft", "known_error": "On metals of V to Ni other than oxides and halides in our tests, it told rightly whether a magnet has a net moment or is an antiferromagnet in 82 of 96, made strong magnets' net moments 14% too large on average, and gave moments to 13 of 22 that have no magnetic order. Its competing phases and elements may have used any of our builds. Put on one zero, their energies agreed within 0.13 meV per atom in nine of ten, but about one magnetic run in fifty ended in another state."}, "notes": ["The moments are spins alone, and a site's is that within a sphere whose radius is about 0.4 of its atom's shortest bond.", "A label such as Co1 counts that element's sites, in the structure's order.", "The polarisation is averaged over about 0.1 eV.", "Moments that are too large can reverse the polarisation's sign, as they do in iron.", "r²SCAN puts the magnetic metals Cr, Fe and Co too low in energy beside many of their compounds, so one that has been made can seem unstable, most of all where that element is among its competing phases.", "In our tests r²SCAN made most magnetic metals' net moments too large, a few by over half. A weak moment can be several times too large, and even a large one may not be real."], "caution": "Some of these results are doubtful; see the notes after them.", "structure": {"origin_choice": 2, "cell": {"a": 3.636, "b": 10.357, "c": 11.988}, "sites": [["Lu", "2a", 0.25, 0.25, 0.0225], ["Lu", "4e", 0.25, 0.0685, 0.2939], ["Co", "2a", 0.25, 0.25, 0.4876], ["Co", "2b", 0.25, 0.75, 0.3429], ["Co", "2b", 0.25, 0.75, 0.7968], ["Co", "4e", 0.25, 0.1288, 0.791], ["Co", "4e", 0.25, 0.547, 0.0686], ["Co", "4e", 0.25, 0.5832, 0.5052], ["P", "2b", 0.25, 0.75, 0.1538], ["P", "2b", 0.25, 0.75, 0.6189], ["P", "4e", 0.25, 0.0951, 0.6083], ["P", "4e", 0.25, 0.5626, 0.8836]], "relaxed_in": "r²SCAN", "starting_structure": "a calculated one from the Materials Project"}, "values": {"magnetic_order": "ferromagnetic", "kind_of_order_is_decided_in_this_method": false, "net_moment_μB_per_formula_unit": 1.08, "magnetisation_T": 0.17, "site_moments_μB": {"Co1": 0.29, "Co2": 1.47, "Co3": -0.12, "Co4": 0.75, "Co5": 0.13}, "spin_polarisation_at_fermi_level_percent": 8, "list_of_orders": [{"order": "parallel spins", "energy_meV_per_magnetic_atom": 0}, {"order": "spins opposed in none of the Co4–Co4 pairs at 2.51 Å, none of the Co2–Co4 pairs at 2.73 Å, all of the Co4–Co4 pairs at 5.96 Å and none of the Co2–Co4 pairs at 6.65 Å", "energy_meV_per_magnetic_atom": 4.4}, {"order": "spins opposed in none of the Co4–Co4 pairs at 2.51 Å, none of the Co2–Co4 pairs at 2.73 Å, all of the Co4–Co4 pairs at 5.96 Å and all of the Co2–Co4 pairs at 6.65 Å", "energy_meV_per_magnetic_atom": 7.6}, {"order": "spins opposed in all of the Co4–Co4 pairs at 2.51 Å, half of the Co2–Co4 pairs at 2.73 Å, half of the Co4–Co4 pairs at 5.96 Å and none of the Co2–Co4 pairs at 6.65 Å (0.2 to 1.5 μB on Co)", "energy_meV_per_magnetic_atom": 53}]}, "ground_state": {"method": "r²SCAN", "program": "dft", "energy_above_hull_meV_per_atom": 2}, "notes_on_the_results": {"notes": ["By their coarse meshes of k-points, the list's energies can be several meV off.", "The magnetic order is undecided, since the lowest states are too close to rank with confidence. One of them has opposed spins and no net moment, and the values are for another.", "This is the lowest state found from 23 collinear starts. The list's distances and energies, per magnetic atom, are from rougher runs with fewer k-points, on the structure relaxed from parallel spins. With the full k-points, and relaxed only where that promised a gain, the best other state lies 3.9 meV per magnetic atom higher. The list leaves out further states, from +8.0 up. The atoms that count as magnetic here are 1/3 of the Co."]}}